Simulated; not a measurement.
{"formula": "ZnAu2F8", "space_group": "P4/mcc", "property": "Bader charges", "method": {"name": "r²SCAN, with Bader's analysis of the density", "program": "our DFT code", "known_error": "In our tests on over 100 crystals, our DFT code's and VASP's mean charges of an element differed by 0.01 e in the median, and by about 0.3 e at most, in perchlorates, where our DFT code's match a calculation with all the electrons."}, "notes": ["A Bader charge is not an oxidation state: in a salt it's usually smaller, and in an alloy it also counts how the atoms share the space.", "Our own script averages the atoms' charges, and gives any maximum of the density on a bond between two like atoms of a non-metal or metalloid to those atoms.", "The values leave out spin–orbit coupling.", "The remaining notes are on the crystal's structure and ground state.", "In our tests on compounds of Rh, Ir, Pd, Pt or Au with oxygen or a halogen, the gap in r²SCAN was typically 30 to 50% narrower than HSE06's, which may itself be too wide."], "values": {"mean_charges_e": {"Zn": 1.58, "Au": 1.58, "F": -0.59}, "mean_basin_volumes_Å3": {"Zn": 8.5, "Au": 17.2, "F": 13.1}}, "structure": {"cell": {"a": 5.623, "c": 9.868}, "sites": [["Zn", "2a", 0, 0, 0.25], ["Au", "4e", 0, 0.5, 0], ["F", "16n", 0.1415, 0.2954, 0.1359]], "relaxed_in": "r²SCAN", "starting_structure": "a guess, made by putting other elements into another crystal's structure, and relaxing or resizing it with learned potentials"}, "ground_state": {"method": "r²SCAN", "program": "our DFT code", "energy_above_hull_meV_per_atom": 24, "magnetic_order": "none"}, "notes_on_the_results": {"notes": ["The basins leave out 5% of the cell, where the density is under 0.001 electrons per bohr³.", "The remaining notes are on the crystal's structure and ground state.", "The crystal lies 24 meV per atom above another structure of this formula, a measured one (COD 1510406) in space group P2_1/c."]}, "run_times": {"this_property": ["Our DFT code, r²SCAN single point with Bader charges (22 atoms, 128 k-points): 20 s on 4 vCPUs (AMD EPYC)."]}}